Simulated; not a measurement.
{"formula": "SrMg4Ni", "space_group": "Pmma", "property": "electric field gradients and quadrupole couplings", "method": {"name": "r²SCAN", "program": "our DFT code", "known_error": "In our tests on 74 crystals, 83 quadrupole couplings of various elements lay typically 10% from the measured ones, and within 25% four times in five, though small ones can be far off."}, "notes": ["The gradients are for atoms at rest. Vzz is the tensor's principal value of largest size. A coupling is the size of eQVzz/h, for the isotope's tabulated quadrupole moment Q (Stone, IAEA, INDC(NDS)-0833, 2021). A site's number counts its element's sites in the structure's order.", "The gradient at Ni is less sure than the known error says. In our repeats of gradients over 0.3 × 10²¹ V/m² that passed our other checks, our DFT code's and VASP's sizes differed by over a quarter at 17 of 48 sites of Ni and 12 of 44 of Ir, against 4% of all others."], "caution": "Some of these results are doubtful; see the notes after them.", "values": {"sites": {"Sr": {"Vzz_1e21_V_per_m2": 2.66, "asymmetry": 0.65, "isotope": "87Sr", "quadrupole_coupling_size_MHz": 19.6, "highest_NQR_line_MHz": 3.15}, "Mg1": {"Vzz_1e21_V_per_m2": -2.3, "asymmetry": 0.11, "Vzz_axis": "towards a neighbouring Ni", "isotope": "25Mg", "quadrupole_coupling_size_MHz": 11.1, "highest_NQR_line_MHz": 3.31}, "Mg2": {"Vzz_1e21_V_per_m2": 0.75, "asymmetry": 0.39, "Vzz_axis": "along a", "isotope": "25Mg", "quadrupole_coupling_size_MHz": 3.61, "highest_NQR_line_MHz": 1.05}, "Mg3": {"Vzz_1e21_V_per_m2": 0.9, "asymmetry": 0.06, "Vzz_axis": "at 90° to its shortest bond (to Ni)", "isotope": "25Mg", "quadrupole_coupling_size_MHz": 4.35, "highest_NQR_line_MHz": 1.3}, "Ni": {"Vzz_1e21_V_per_m2": -1.38, "asymmetry": 0.23, "isotope": "61Ni", "quadrupole_coupling_size_MHz": 5.4, "highest_NQR_line_MHz": 2.73}}}, "structure": {"cell": {"a": 8.763, "b": 4.217, "c": 7.802}, "sites": [["Sr", "2e", 0.25, 0, 0.4121], ["Mg", "2a", 0, 0, 0], ["Mg", "2f", 0.25, 0.5, 0.0394], ["Mg", "4j", 0.0713, 0.5, 0.7161], ["Ni", "2e", 0.25, 0, 0.816]], "relaxed_in": "r²SCAN", "starting_structure": "a calculated one from the Alexandria database"}, "ground_state": {"method": "r²SCAN", "program": "our DFT code", "energy_above_hull_meV_per_atom": 44, "magnetic_order": "none"}, "notes_on_the_results": {"notes": ["At Sr and Ni, a coarser mesh of k-points may change the gradient by up to a quarter, or by 0.04 × 10²¹ V/m² where it is small."]}, "run_times": {"this_property": ["Our DFT code, r²SCAN single point with electric field gradients, 2 runs (12 atoms): 12 s (320 k-points) and 20 s (660 k-points) on 16 vCPUs (AMD EPYC)."]}}